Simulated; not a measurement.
{"subject": "Segregation of Zr to the coincidence interface of Mo(110) with β-Si3N4(0001)", "series": ["Guests at the coincidence interface of Mo(110) with β-Si3N4(0001), in which the guest changes", "Zr at the interfaces of Mo (bcc), in which the other material or the faces that meet changes"], "method": "Plane-wave PAW r²SCAN, at a cutoff of 510 eV, with no spin–orbit coupling, zero-point energy or entropy. The periodic cell has 202 sites and one guest for every 1.05 nm² of the interface, 7.7 Å from its images. Its size is fixed, and its second interface, whose atoms are held, is 13.0 Å away across the Mo. The learned potential PET-MAD proposed forms at the interface from 45 starts. r²SCAN relaxed 6 of those forms, mostly the likeliest to be lowest. The perfect crystal, in a cell of 128 sites, was searched likewise. The starts had the guest both on sites and in holes, and an atom that it replaces goes to the perfect crystal. A guest beside a vacancy wasn't tried, and a large one may lie lower there. Nor was it tried on the sites of the Si3N4 or inside that, where it may lie lower. Relaxations ran to 0.015 eV/Å, looser than the program's default, on 3 k-points with a Gaussian smearing of 0.25 eV. Each energy is a single point on 24 k-points, at a smearing of 0.15 eV, with a search for lower electronic states, extrapolated to no smearing. In those the program solves a few k-points and interpolates to the rest, which isn't its default, and the search's trials take a coarser mesh. The other cells' meshes are about as dense. The other methods are such single points on r²SCAN's lowest structures, scaled to their own volume of Mo: PBEsol (480 eV, lengths × 0.9932) and RPBE (480 eV, lengths × 1.008). Neighbours are an element's atoms up to 1.25 times as far as its nearest. A segregation energy is a form's energy less that of the guest's lowest form in the perfect crystal, so a negative one means that the interface binds it. Whether the guest would dissolve or precipitate isn't tested.", "known_errors": "In our tests on 6 cases at interfaces, twice the area moved the lowest segregation energy by 0.04 eV on average (8% of the mean size, and at most 0.11 eV), and the change in the work of separation by 0.07 eV on average (8% of the mean size, and at most 0.18 eV). Harder searches on other potentials found a form over 0.05 eV lower, in the bulk or at the interface, in none of 20 random cases, and on the faces in 4 of 20. None of those tests had a compound wire or SiO2. ", "lab_check": "Too few measurements could be compared to pass or fail our segregation energies at interfaces. Against the only one, a loosely measured enthalpy at Al's interface with Al₂O₃, r²SCAN bound the guest too weakly, by 57% of the measured size.", "clean_interface": {"method": "r²SCAN", "surface_cells_of_wire_and_partner": [15, 2], "angle_between_their_shortest_lattice_vectors_deg": 19.5, "wire_strain_percent": 0, "partner_principal_strains_percent": [3.6, 1.5], "wire_thickness_A": 13.0, "partner_thickness_A": 12.1, "wire_atoms_in_a_full_layer": 15, "wire_atoms_added_at_the_interface": 0, "wires_outer_layers": [{"atoms": 15, "spacing_from_the_partners_first_layer_A": 1.93}], "pairs_across_the_interface": {"Mo-N": {"shortest_A": 2.11, "within_2.7_A": {"pairs_per_nm2": 15.2, "mean_A": 2.3}}, "Mo-Si": {"shortest_A": 2.39, "within_3.18_A": {"pairs_per_nm2": 18.0, "mean_A": 2.68}}}, "work_of_separation_J_m2": 3.3, "parted_face": "The faces keep the interface's own arrangement or number of atoms, so they aren't both perfect.", "work_of_adhesion_against_a_perfect_face_J_m2": 3.16, "work_of_parting_one_layer_within_the_wire_J_m2": 5.85, "found_by": "learned potentials' searches over translations and the number of the wire's atoms, with the lowest forms relaxed in r²SCAN. The orientation and termination were chosen, and the interface was kept sharp."}, "in_the_perfect_crystal": [{"form": "in place of Mo", "r²SCAN": {"site_without_the_guest": {"neighbours": "14 Mo at a mean 2.91 Å", "Voronoi_volume_A3": 15.6}, "guest_to_neighbours_A": {"Mo": [2.78, 2.78, 2.78, 2.78, 2.78, 2.78, 2.78, 2.78, 3.17, 3.17, 3.17, 3.17, 3.17, 3.17]}, "guest_Voronoi_volume_A3": 16.4, "largest_move_of_the_host_A": 0.05, "guest_Bader_charge_e": 1.2}}], "at_the_interface": [{"form": "in place of Mo, 0.8 Å from the plane", "such_places_per_nm2": 0.95, "r²SCAN": {"site_without_the_guest": {"neighbours": "1 N at a mean 2.12 Å and 10 Mo at a mean 2.93 Å", "Voronoi_volume_A3": 15.9}, "guest_off_that_site_A": 0.34, "guest_to_neighbours_A": {"N": [2.19, 2.64], "Mo": [2.79, 2.84, 2.88, 2.9, 3.05, 3.08, 3.14, 3.17, 3.48], "Si": [3.01, 3.24, 3.39, 3.64]}, "guest_Voronoi_volume_A3": 16.6, "largest_move_of_the_host_A": 0.15, "guest_Bader_charge_e": 1.54, "segregation_energy_eV": -1.65}}, {"form": "in place of Mo, 0.9 Å from the plane (the roomiest site)", "such_places_per_nm2": 0.95, "r²SCAN": {"site_without_the_guest": {"neighbours": "9 Mo at a mean 2.86 Å, 1 N at a mean 2.64 Å and 4 Si at a mean 3.57 Å", "Voronoi_volume_A3": 16.9}, "guest_off_that_site_A": 0.38, "guest_to_neighbours_A": {"N": [2.4, 2.99], "Mo": [2.76, 2.81, 2.83, 2.91, 3.06, 3.07, 3.23, 3.24, 3.34], "Si": [3.03, 3.35, 3.41, 3.66]}, "guest_Voronoi_volume_A3": 17.8, "largest_move_of_the_host_A": 0.17, "guest_Bader_charge_e": 1.43, "segregation_energy_eV": -1.54}}, {"form": "interstitial, 1.4 Å from the plane, towards the Si3N4", "such_places_per_nm2": 0.95, "r²SCAN": {"nearest_site_of_the_clean_cell_A": 2.5, "guest_to_neighbours_A": {"N": [2.25, 2.3, 2.37, 2.58, 2.62, 2.71], "Si": [2.84, 2.85, 2.9, 2.9, 3.01, 3.01], "Mo": [2.86, 2.93, 3.06, 3.53]}, "guest_Voronoi_volume_A3": 14.7, "largest_move_of_the_host_A": 0.42, "guest_Bader_charge_e": 1.77, "segregation_energy_eV": -1.4}}, {"form": "in place of Mo, 0.8 Å from the plane (the tightest site)", "such_places_per_nm2": 0.95, "r²SCAN": {"site_without_the_guest": {"neighbours": "2 N at a mean 2.15 Å, 2 Si at a mean 2.77 Å and 9 Mo at a mean 2.90 Å", "Voronoi_volume_A3": 13.9}, "guest_to_neighbours_A": {"N": [2.2, 2.29], "Si": [2.63, 2.87], "Mo": [2.77, 2.8, 2.85, 2.88, 2.89, 2.98, 2.99, 3.27, 3.29]}, "guest_Voronoi_volume_A3": 15.0, "largest_move_of_the_host_A": 0.51, "guest_Bader_charge_e": 1.57, "segregation_energy_eV": -1.13}}, {"form": "in place of Mo, 0.9 Å from the plane", "such_places_per_nm2": 0.95, "r²SCAN": {"site_without_the_guest": {"neighbours": "1 N at a mean 2.41 Å, 10 Mo at a mean 2.90 Å and 1 Si at a mean 2.70 Å", "Voronoi_volume_A3": 15.9}, "guest_to_neighbours_A": {"N": [2.36], "Si": [2.77, 3.38], "Mo": [2.78, 2.82, 2.87, 2.9, 2.94, 2.94, 3.14, 3.15, 3.19, 3.38]}, "guest_Voronoi_volume_A3": 17.1, "largest_move_of_the_host_A": 0.17, "guest_Bader_charge_e": 1.41, "segregation_energy_eV": -0.96}}, {"form": "interstitial, 1.3 Å from the plane, towards the Si3N4", "such_places_per_nm2": 0.95, "r²SCAN": {"nearest_site_of_the_clean_cell_A": 2.4, "guest_to_neighbours_A": {"N": [2.33, 2.33, 2.41, 2.65, 2.76], "Mo": [2.64, 3.07, 3.08], "Si": [2.8, 2.87, 2.88, 3.02, 3.07, 3.24]}, "guest_Voronoi_volume_A3": 15.3, "largest_move_of_the_host_A": 0.47, "guest_Bader_charge_e": 1.7, "segregation_energy_eV": -0.95}}], "lowest_form": {"segregation_energy_eV": {"r²SCAN": -1.65, "PBEsol": -1.57, "RPBE": -1.47}, "agreement": "The methods agree on the sign. In r²SCAN, PBEsol and RPBE the interface binds the guest. They span 0.18 eV, or 11% of the largest."}, "cohesion": {"method": "The cell is parted between its two materials by 13 Å of vacuum, with a dipole correction, and relaxed. The change in the work of separation is the guest's energy on the faces less that in its lowest form at the interface (Rice and Wang's measure), so a positive one strengthens it and a negative one embrittles it. This is ideal brittle parting, with no plasticity, and it matters only as far as the guest gathers there. r²SCAN relaxed 5 of the potential's forms on the faces. The two materials stay joined at the cell's second interface.", "lab_check": "This sort missed its lab check, of the sign of a guest's effect on adhesion. With the guest in the lowest form that counted on either face, r²SCAN (in some cases r²SCAN+rVV10) had the right sign in 12 of 13 cases where it lowers a measured adhesion, and in 6 of 11 where it raises one (3 of 11 before we found values on oxides' faces unsound, and stopped counting them). With the guest kept on the wire's face those were 9 of 13 and 9 of 11. Most of the measurements are loose, and a bare face can be far more reactive than a real one.", "doubts": ["Some of these results are doubtful; see the notes after them."], "with_the_guest_on_the_face_of_the_wire": {"form": "in place of Mo, 0.3 Å beyond the outermost plane of the face of Mo", "r²SCAN": {"site_without_the_guest": {"neighbours": "10 Mo at a mean 2.87 Å"}, "guest_off_that_site_A": 0.35, "guest_to_neighbours_A": {"Mo": [2.83, 2.83, 2.85, 2.85, 2.94, 2.94, 3.18, 3.18, 3.29, 3.3]}, "largest_move_of_the_host_A": 0.45, "guest_Bader_charge_e": 1.08, "change_in_work_function_eV": -0.07, "segregation_energy_eV": -1.12}, "change_in_work_of_separation_eV_per_guest": {"r²SCAN": 0.53, "PBEsol": 0.39, "RPBE": 0.47}}, "with_the_guest_on_the_face_of_the_other_material": {"form": "added, in the outermost plane of the face of Si3N4", "r²SCAN": {"guest_to_neighbours_A": {"N": [2.08, 2.11, 2.36], "Si": [2.68, 2.82, 2.91, 3.34]}, "largest_move_of_the_host_A": 0.6, "guest_Bader_charge_e": 2.07, "change_in_work_function_eV": -0.89}}, "notes_on_the_results": {"doubts": ["So its faces are metastable, and the value of a guest that disturbs them is unsure by up to about 0.9 eV.", "The bare Si3N4 is rough and soft. "]}}, "structure": {"about": "The lowest form at the interface, relaxed in r²SCAN, in Å, from the guest outwards. The interface is normal to z.", "cell": [[0.0, 7.718, 0.0], [-13.643, 0.0, 0.0], [-1.589, -1.195, 25.086]], "atoms": "Zr 0.00 0.00 0.00; N 1.64 0.89 1.14; N -0.67 0.21 2.55; Mo -2.75 0.07 -0.48; N -0.74 -2.32 1.37; Mo 1.04 -2.61 -0.43; Mo -0.91 2.64 -0.73; Mo 2.85 -0.01 -0.53; Si 1.12 0.45 2.75; Mo 1.80 2.44 -0.35; Mo -0.87 -1.32 -2.64; Mo 0.97 1.25 -2.71; Mo -1.85 -2.53 -0.45; Si 2.54 -1.46 1.38; Si -1.34 -1.44 2.76; Mo -1.74 1.21 -2.76; Mo 1.87 -1.28 -2.66; N -2.91 1.50 1.35; Si -1.81 1.59 2.73; N 1.87 -1.11 2.93; Si -0.21 3.69 1.40; N -0.74 2.97 2.88; N 1.53 -3.92 1.29; N -3.10 -1.28 2.90; Mo -3.56 2.59 -0.61; Si -4.12 -1.21 1.48; N 1.58 1.27 4.23; Mo 0.08 3.86 -2.69; Mo -3.58 -1.33 -2.77; Mo 3.93 -2.58 -0.58; Mo 3.67 1.32 -2.72; N -0.87 -2.25 4.24; N 3.87 -2.55 1.71; Mo 0.09 -0.01 -4.94; Si 3.23 3.51 1.52; Si -4.65 1.76 1.49; Mo -4.48 -2.72 -0.54; N -2.73 1.59 4.25; Mo 4.62 2.53 -0.50; Si 2.35 -2.06 4.30; Mo -5.32 0.02 -0.69; Mo -4.48 1.29 -2.79; N 3.76 2.64 2.91; Mo -2.69 3.86 -2.81; Mo 2.80 3.86 -2.70; N -5.29 0.12 1.58; Mo 5.49 0.03 -0.62; Mo 4.63 -1.30 -2.76; Mo -2.64 -0.01 -4.95; Mo 0.99 -2.57 -4.93; Mo -0.82 2.57 -4.96; N -0.67 0.19 5.64; Si 2.68 2.64 4.26; Mo 2.80 -0.01 -4.95; Si -0.15 -3.87 4.27; Si 1.09 0.38 5.67; N 1.62 -3.66 4.21; Mo -1.72 -2.57 -4.94; Mo 1.89 2.57 -4.94; N -5.23 -2.57 1.44; Si -1.38 -1.42 5.69; Si -4.14 -1.26 4.32; Si -1.72 1.61 5.68; N 1.85 -1.21 5.74; N 5.97 1.58 1.26; Si 5.10 -2.34 2.93; N -5.03 2.64 2.93; N 4.11 -2.25 4.37; Si -4.49 1.77 4.33; N -0.66 3.02 5.71; Si 5.49 2.39 2.77; Mo -3.55 2.57 -4.98; N -3.15 -1.27 5.75; Mo 3.70 -2.59 -4.94; N -5.20 0.16 4.31; Si 6.62 -0.13 1.48; N 6.08 -0.89 2.94; Mo -6.33 2.50 -0.51; Mo -6.30 -1.33 -2.75; Mo 6.53 -2.51 -0.52; Mo 6.43 1.29 -2.78; Mo -5.39 3.83 -2.77; Mo -4.48 -2.58 -4.98; Mo 4.61 2.56 -4.97; N -5.21 -2.65 4.29; N 3.66 2.59 5.71; Si -5.72 -3.47 2.82; Mo 5.55 3.82 -2.72; Mo -0.83 -1.30 -7.17; Mo -5.38 -0.01 -4.99; Mo 0.99 1.28 -7.17; N 1.60 1.21 7.13; Mo 5.52 -0.02 -4.97; N 5.95 1.57 4.25; Mo -1.73 1.29 -7.20; Mo 1.90 -1.29 -7.17; N -0.90 -2.28 7.13; N 6.18 -3.70 2.76; N -2.70 1.63 7.14; Si 2.33 -2.07 7.20; Si 5.11 -2.25 5.78; N -4.96 2.64 5.76; Si 2.67 2.62 7.14; Mo -3.55 -1.30 -7.17; Mo 0.10 3.86 -7.17; Si -0.14 -3.87 7.16; Mo 3.71 1.28 -7.20; Si -6.96 -0.03 4.34; N 1.62 -3.68 7.16; Si 5.43 2.44 5.68; Si -4.14 -1.23 7.21; Mo -6.30 2.56 -4.99; N 6.17 -0.84 5.79; Mo 6.43 -2.60 -4.98; Mo -2.64 3.84 -7.18; N 4.10 -2.20 7.20; Mo -4.48 1.27 -7.21; N -0.67 0.17 8.59; Mo 2.81 3.86 -7.18; Si 1.09 0.36 8.57; Mo 4.63 -1.30 -7.20; Si -4.47 1.80 7.20; Si -1.39 -1.44 8.58; Si -5.72 -3.48 5.73; Si -1.72 1.60 8.58; N -5.19 0.19 7.23; N 1.82 -1.24 8.65; N -0.63 2.99 8.60; N 6.15 -3.67 5.71; N -5.20 -2.64 7.17; N -3.15 -1.24 8.64; Mo 0.07 0.00 -9.41; N 5.94 1.61 7.13; Mo -6.30 -1.30 -7.19; N 3.67 2.62 8.56; Mo -2.62 0.06 -9.37; Mo 6.44 1.27 -7.20; Mo -5.38 3.83 -7.20; Mo 1.00 -2.54 -9.41; Mo -0.82 2.61 -9.41; Mo 2.81 -0.01 -9.42; Mo 5.53 3.83 -7.20; Mo -1.71 -2.59 -9.36; Mo 1.91 2.61 -9.43; Si -6.95 0.02 7.21; N 1.67 1.20 9.98; Si 5.11 -2.20 8.63; N -0.87 -2.35 9.98; N -4.97 2.65 8.64; Si 5.43 2.49 8.54; Mo -3.53 2.57 -9.49; N -2.75 1.63 10.00; Mo 3.71 -2.58 -9.48; Si 2.30 -2.08 10.14; N 6.18 -0.79 8.66; Mo -4.43 -2.63 -9.34; Si 2.70 2.63 10.03; Mo 4.62 2.56 -9.39; Mo -5.37 0.00 -9.41; Si -0.13 -3.93 10.09; Si -5.71 -3.46 8.62; N 1.63 -3.70 10.13; Mo 5.54 -0.04 -9.44; Si -4.10 -1.21 10.15; N 4.07 -2.14 10.03; N 6.15 -3.62 8.63; Si -4.51 1.82 10.13; N -0.63 0.14 11.34; Si 1.10 0.42 11.42; N -5.19 0.19 10.24; N -5.17 -2.58 10.01; Si -1.29 -1.49 11.42; Mo 0.93 1.34 -11.49; Si -1.74 1.51 11.41; Mo -0.86 -1.22 -11.60; Mo 6.44 -2.64 -9.41; N 6.00 1.67 9.95; N -0.56 2.84 11.49; N 1.78 -1.30 11.65; Mo 1.92 -1.19 -11.68; Mo -1.79 1.26 -11.71; Mo -3.54 -1.29 -11.35; N -3.02 -1.21 11.53; Mo 3.79 1.23 -11.55; N 3.78 2.69 11.34; Si -6.96 0.08 10.10; Mo 7.37 2.52 -9.51; Mo 0.08 4.07 -11.62; Mo -2.54 3.82 -11.72; Mo 2.74 3.82 -11.70; Mo 4.64 -1.22 -11.67; Mo -4.53 1.05 -11.79; Si 5.04 -2.06 11.46; Si 5.48 2.54 11.34; N -5.11 2.71 11.50; N 6.04 -0.62 11.55; Si -5.65 -3.33 11.50; Mo -5.26 3.86 -11.69; Mo 5.40 3.74 -11.69; Mo 6.49 1.29 -11.67; Mo 7.30 -1.50 -11.42; N -7.45 -3.52 11.51"}, "run_times": ["relaxations with the learned potential PET-MAD, which propose the guest's sites, 3 runs (128 to 202 atoms): 69 to 437 s each on 16 vCPUs (AMD EPYC, Intel Xeon).", "r²SCAN relaxation, 14 runs (128 to 203 atoms): 151 to 4,467 s each on 8 vCPUs (AMD EPYC, AMD EPYC 9755, Intel Xeon).", "r²SCAN single point, with a search for lower electronic states, in the DFT code, 2 runs (128 to 202 atoms): 35 to 65 s each on one H200.", "r²SCAN single point, with a search for lower electronic states, in the DFT code, 4 runs (128 to 203 atoms): 36 to 74 s each on one H100.", "PBEsol stresses of the perfect crystal, for its lattice, in the DFT code (1 atoms): 5 s on 16 vCPUs (AMD EPYC).", "PBEsol single point, with a search for lower electronic states, in the DFT code, 5 runs (128 to 203 atoms): 24 to 40 s each on one H100.", "PBEsol single point, with a search for lower electronic states, in the DFT code, 2 runs (128 to 202 atoms): 269 to 1,126 s each on 16 vCPUs (AMD EPYC, Intel Xeon).", "RPBE stresses of the perfect crystal, for its lattice, in the DFT code (1 atoms): 4 s on 16 vCPUs (AMD EPYC).", "RPBE single point, with a search for lower electronic states, in the DFT code, 3 runs (128 to 203 atoms): 24 to 44 s each on one H100.", "RPBE single point, with a search for lower electronic states, in the DFT code, 2 runs (128 to 202 atoms): 164 to 524 s each on 16 vCPUs (AMD EPYC).", "r²SCAN single point, with a search for lower electronic states, in the DFT code, 6 runs (202 to 203 atoms): 848 to 1,653 s each on 16 vCPUs (AMD EPYC, Intel Xeon).", "RPBE single point, with a search for lower electronic states, in the DFT code, 2 runs (202 atoms): 27 to 33 s each on one H200.", "r²SCAN relaxation (202 atoms): 18 s on one H200.", "r²SCAN relaxation, 6 runs (202 to 203 atoms): 17 to 32 s each on one H100.", "r²SCAN relaxation, 3 runs (202 atoms): 520 to 2,284 s each on 16 vCPUs (AMD EPYC, Intel Xeon)."]}